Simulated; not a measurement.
{"formula": "C6H17AsN2O5", "space_group": "P-1", "property": "Bader charges", "method": {"name": "r²SCAN+rVV10, with Bader's analysis of the density", "program": "our DFT code", "known_error": "In our tests on over 100 crystals, our DFT code's and VASP's mean charges of an element differed by 0.01 e in the median, and by about 0.3 e at most, in perchlorates, where our DFT code's match a calculation with all the electrons."}, "notes": ["Sites are numbered by element in the order of the structure's list, and are given only where an element's atoms differ by 0.05 e or more.", "A Bader charge is not an oxidation state: in a salt it's usually smaller, and in an alloy it also counts how the atoms share the space.", "Our own script averages the atoms' charges, and gives any maximum of the density on a bond between two like atoms of a non-metal or metalloid to those atoms.", "The remaining notes are on the crystal's structure and ground state.", "In a crystal of molecules, the gap in r²SCAN+rVV10 was typically 35 to 45% narrower than by G₀W₀ in our tests."], "values": {"mean_charges_e": {"C": 0.29, "H": 0.23, "As": 2.81, "O": -1.25, "N": -1.08}, "charges_of_unlike_sites_e": {"C1": 0.32, "C2": 0.33, "C3": 0.25, "C4": 0.26, "C5": 0.26, "C6": 0.31, "H1": 0.08, "H2": 0.05, "H3": 0.54, "H4": 0.06, "H5": 0.04, "H6": 0.04, "H7": 0.64, "H8": 0.06, "H9": 0.62, "H10": 0.08, "H11": 0.08, "H12": 0.07, "H13": 0.07, "H14": 0.06, "H15": 0.08, "H16": 0.66, "H17": 0.66, "N1": -1.1, "N2": -1.05}, "mean_basin_volumes_Å3": {"C": 7.9, "H": 4.7, "As": 8.2, "O": 18.0, "N": 9.4}}, "structure": {"cell": {"a": 6.801, "b": 8.844, "c": 9.202, "alpha": 91.27, "beta": 103.34, "gamma": 111.56}, "sites": [["C", "2i", 0.0234, 0.1035, 0.1607], ["C", "2i", 0.0265, 0.6415, 0.8498], ["C", "2i", 0.0653, 0.3928, 0.3224], ["C", "2i", 0.0842, 0.1229, 0.3339], ["C", "2i", 0.2573, 0.8436, 0.6634], ["C", "2i", 0.3235, 0.8897, 0.8353], ["H", "2i", 0.0061, 0.4757, 0.3711], ["H", "2i", 0.0159, 0.0061, 0.3769], ["H", "2i", 0.0371, 0.2584, 0.5054], ["H", "2i", 0.0543, 0.0258, 0.8827], ["H", "2i", 0.105, 0.4102, 0.0946], ["H", "2i", 0.1488, 0.5885, 0.8872], ["H", "2i", 0.1164, 0.7846, 0.2407], ["H", "2i", 0.1677, 0.1598, 0.1184], ["H", "2i", 0.2099, 0.8344, 0.0971], ["H", "2i", 0.2435, 0.4415, 0.356], ["H", "2i", 0.2599, 0.1778, 0.3842], ["H", "2i", 0.3101, 0.9504, 0.6035], ["H", "2i", 0.3184, 0.7536, 0.6303], ["H", "2i", 0.3866, 0.0219, 0.8636], ["H", "2i", 0.4484, 0.845, 0.8893], ["H", "2i", 0.4178, 0.7646, 0.2787], ["H", "2i", 0.4664, 0.3874, 0.1027], ["As", "2i", 0.3505, 0.3528, 0.7768], ["O", "2i", 0.0919, 0.3019, 0.6785], ["O", "2i", 0.2523, 0.8386, 0.2089], ["O", "2i", 0.3844, 0.29, 0.9455], ["O", "2i", 0.4661, 0.2742, 0.6616], ["O", "2i", 0.4825, 0.5632, 0.7877], ["N", "2i", 0.0132, 0.7662, 0.6144], ["N", "2i", 0.1323, 0.8188, 0.8974]], "relaxed_in": "r²SCAN+rVV10", "starting_structure": "a measured one from the Crystallography Open Database"}, "ground_state": {"method": "r²SCAN+rVV10", "program": "our DFT code", "energy_above_hull_meV_per_atom": 143, "magnetic_order": "none"}, "run_times": {"this_property": ["Our DFT code, r²SCAN+rVV10 single point with Bader charges (62 atoms, 90 k-points): 56 s on 16 vCPUs (Intel Xeon)."]}}